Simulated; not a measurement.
{"step": "SiH2N(C(CH3)(NCH3))(CH3)* → Me-amd* + SiH2*", "abbreviations": {"Me-amd": "N,N'-dimethylacetamidinate, C4H9N2"}, "face": "Ru(10-11)", "about": "Part of a network of reactions for the thermal atomic layer deposition of Ru on itself. The slab was cut from the crystal at rev-vdW-DF2's lattice (a = 2.711, c = 4.276 Å), and is 6.5 Å thick, with its lowest 50% of atoms held. In rev-vdW-DF2 its surface energy is 10% above that of the lowest face that was tried, (0001). In rev-vdW-DF2's tests of this slab with Cl, CO and an adatom, a finer k-mesh than the energies' moved an energy of adsorption by up to 0.02 eV (1.0%), a wider cell (where the site was the same) by 0.008 eV (0.4%), and more held layers by 0.09 eV (4.8%), where the percentages are of those energies' mean size.", "method": "Plane-wave PAW DFT in our DFT code. rev-vdW-DF2 made the structures and vibrations, from starts that learned potentials proposed, and r²SCAN+rVV10, optB88-vdW and RPBE are single points on those structures. optB88-vdW is close kin to rev-vdW-DF2, so their agreement shows little, and RPBE has no dispersion, so it binds large fragments too weakly. A star marks what is adsorbed. Each fragment is alone in its cell on a clean face, where a film that grows is crowded and rough. Energies are electronic, with no zero-point energy unless they say so. The slab is Ru56, with its lowest 28 atoms held, in a cell of 0.93 nm² by 22.5 Å, with a dipole correction. Its k-mesh is 2×2 shifted for structures and 3×3 for energies, which are extrapolated from a Gaussian smearing of 0.2 eV. Each energy had a search for lower electronic states. rev-vdW-DF2's also tested for a magnet, and the other methods have spin only where it found one. Wavenumbers are with the slab held still, so by the reduced mass the stretch of a bond to one of its atoms is too low, by up to about half where that atom is much the lighter. Reactants and products are each at their lowest found, and apart, from runs that aren't among those timed here. Atoms count as bonded within 1.22 times the sum of their covalent radii plus 0.1 Å, and hollows of different stacking aren't told apart.", "search": "The learned potential PET-MAD began 18 scans and 40 guesses with the bonds half made, and refined the lowest, which it also tried at 24 other places. Another learned potential climbed from 32 copies of the lowest tops. DFT tried 3 of the lowest paths, and a lower one may exist. Moves between sites and conformers are taken to be faster than the step. One calculator jumped between all these structures, which is the likely cause of any warning on its trajectory's energy.", "known_errors": ["Against 15 barriers of small molecules on Ru, Rh, Ir and NiAl, derived from measurements (three are those of functionals that match molecular beams, one of them RPBE), the mean absolute error was 0.41 eV (46% of the mean size) in rev-vdW-DF2, 0.50 (55%) in r²SCAN+rVV10, 0.35 (39%) in optB88-vdW and 0.16 (18%) in RPBE. On average rev-vdW-DF2 put the 7 from the gas 0.56 eV (77%) too low, the 5 splittings on the surface 0.29 eV (31%) too low and the 3 recombinations 0.28 eV (22%) too high. In rev-vdW-DF2, 29 differences between them of over 0.2 eV (0.87 on average) were 58% off, and 86% had the right sign. So rev-vdW-DF2 missed our pass mark (0.2 eV and 25%, with differences under 50% off and 85% right in sign). RPBE met it. Trends between faces are barely tested. No measured case had a halogen, a precursor or a large ligand, or was on Mo or a silicide.", "A random 162 steps were searched again on PET-MAD alone, about three times as hard and from another seed. In rev-vdW-DF2 its top was over 0.1 eV lower (about 14% of a typical barrier) in 24, and that much higher in 11. Only 10 of the lower ones were converged saddles that lead to the products, and those were at most 0.5 eV lower.", "As a test of the program alone, VASP made r²SCAN+rVV10 single points on the same structures for 1099 steps of smaller fragments without spin. Its barriers differed from our DFT code's by a mean 0.004 eV (0.6% of their mean size), and by at most 0.03."], "outcome": "The top is a saddle that was converged on DFT's forces, with a negative curvature along its mode. DFT relaxations from its two sides gave the structures before and after it. Those could stop at 0.05 eV/Å, so either may be a shelf and no true minimum.", "top_above_the_reactants_eV": {"rev-vdW-DF2": 0.57, "r²SCAN+rVV10": 0.56, "optB88-vdW": 0.59, "RPBE": 0.53, "range": "0.06 eV, 11% of their mean size (0.03 eV without RPBE)"}, "reaction_energy_eV": {"rev-vdW-DF2": -0.55, "r²SCAN+rVV10": -0.69, "optB88-vdW": -0.51, "RPBE": -0.64, "range": "0.18 eV, 30% of their mean size (0.18 eV without RPBE)", "signs": "agree"}, "rates": {"about": "By transition-state theory, at kT/h over the highest in free energy of the top and the two sides, with no tunnelling, diffusion or count of equivalent paths. Where two fragments meet, a constant is per site, and is to be multiplied by both coverages. The adsorbate's atoms vibrate harmonically on a rigid slab, with imaginary modes and those under 50 cm⁻¹ raised to that, which understates the entropy of what is loosely bound.", "°C": [200, 300, 400], "forward": {"rev-vdW-DF2_zero_point_change_to_the_top_eV": -0.04, "rev-vdW-DF2_prefactor_over_the_top_at_300_°C_per_s": "1.4e+13", "log10_rate_constant_per_s": {"rev-vdW-DF2": [7.5, 8.5, 9.3], "r²SCAN+rVV10": [7.6, 8.6, 9.3], "optB88-vdW": [7.3, 8.4, 9.1], "RPBE": [7.9, 8.9, 9.5], "range": [0.6, 0.5, 0.4], "range_without_RPBE": [0.3, 0.2, 0.2]}}, "backward": {"rev-vdW-DF2_zero_point_change_to_the_top_eV": -0.03, "rev-vdW-DF2_prefactor_over_the_top_at_300_°C_per_s": "5.4e+12", "log10_rate_constant_per_s": {"rev-vdW-DF2": [1.1, 3.2, 4.6], "r²SCAN+rVV10": [-0.2, 2.1, 3.7], "optB88-vdW": [1.3, 3.4, 4.8], "RPBE": [0.6, 2.8, 4.3], "range": [1.5, 1.3, 1.1], "range_without_RPBE": [1.5, 1.3, 1.1]}}}, "in_rev-vdW-DF2": {"apart": {"SiH2N(C(CH3)(NCH3))(CH3)*": "N to 2 Ru; C to 1 Ru; N to 1 Ru; Si to 3 Ru; H to 1 Ru", "Me-amd*": "N to 2 Ru (×2); C to 2 Ru", "SiH2*": "Si to 3 Ru; H to 1 Ru"}, "along_the_path": {"before": {"eV_against_the_top_on_the_structures_mesh": -0.59, "parting_N11–Si16_Å": 1.87, "bonded": "N to 2 Ru; C to 1 Ru; N to 1 Ru; Si to 3 Ru; H to 1 Ru"}, "top": {"eV_against_the_top_on_the_structures_mesh": 0.0, "parting_N11–Si16_Å": 2.62, "bonded": "N to 2 Ru; C to 1 Ru; N to 1 Ru; Si to 3 Ru; H to 1 Ru"}, "after": {"eV_against_the_top_on_the_structures_mesh": -0.15, "parting_N11–Si16_Å": 3.41, "bonded": "N to 2 Ru; C to 1 Ru; N to 1 Ru; Si to 3 Ru; H to 1 Ru"}}, "at_the_top": {"bonds_to_the_slab_Å": {"N5–Ru(s)": [2.14, 2.17], "C6–Ru(s)": [2.16], "N11–Ru(s)": [2.01], "Si16–Ru(s)": [2.33, 2.33, 2.57], "H18–Ru(s)": [1.71]}, "own_bonds_Å": {"C1–N5": 1.48, "N5–C6": 1.42, "C6–C7": 1.51, "C6–N11": 1.43, "N11–C12": 1.47, "Si16–H17": 1.5, "Si16–H18": 1.81}, "bader_charge_e": -0.28, "bader_charges_e": {"C1": 0.29, "N5": -0.99, "C6": 0.58, "C7": 0.02, "N11": -1.0, "C12": 0.31, "Si16": 1.34}, "work_function_eV": {"clean": 5.2, "with_it": 4.08}, "d_band_centre_of_the_bonded_atoms_when_clean_eV": -1.38, "largest_move_of_a_slab_atom_Å": 0.16, "wavenumbers_cm-1": "173i 96 104 134 144 164 198 214 225 234 243 253 324 364 370 381 440 471 533 547 567 611 742 764 882 987 1003 1023 1058 1062 1083 1118 1170 1202 1338 1374 1376 1401 1404 1416 1422 1431 1432 1670 2097 2877 2890 2901 2932 2958 2968 2984 3014 3026", "structure_Å": "C1 0.00 0.00 2.56; H2 0.40 0.18 3.58; H3 -1.10 0.00 2.60; H4 0.33 -1.00 2.23; N5 0.54 1.02 1.64; C6 0.20 2.37 1.92; C7 -0.92 2.65 2.91; H8 -1.24 3.69 2.81; H9 -1.79 2.01 2.74; H10 -0.57 2.49 3.95; N11 1.28 3.30 1.94; C12 2.23 3.14 3.04; H13 1.72 3.29 4.01; H14 2.70 2.14 3.03; H15 3.03 3.89 2.94; Si16 0.34 5.72 1.63; H17 0.14 5.80 3.12; H18 2.13 5.99 1.76; Ru(s) -0.33 1.93 -0.13; Ru(s) 1.91 0.55 0.07; Ru(s) 1.95 3.33 0.04; Ru(s) -0.34 7.36 -0.23; Ru(s) -0.38 4.67 -0.32; Ru(s) 2.02 6.04 0.06"}}, "run_times": ["a search for a fragment's poses with the learned potential PET-MAD (74 atoms): 603 s on 16 vCPUs (Intel Xeon).", "a search for a step's saddles with the learned potential PET-MAD (74 atoms): 1,141 s on 16 vCPUs (Intel Xeon).", "rev-vdW-DF2 search for a saddle and its ends in our DFT code, with the learned potential PET-MAD choosing the steps (74 atoms): 473 s on 16 vCPUs (AMD EPYC).", "rev-vdW-DF2 relaxation of a slab in our DFT code (56 atoms): 27 s on 16 vCPUs (AMD EPYC).", "rev-vdW-DF2 single point on a slab in our DFT code, with a search for lower electronic states, 3 runs (56 to 74 atoms): 19 to 470 s each on 16 vCPUs (AMD EPYC, Intel Xeon).", "r²SCAN+rVV10 single point on a slab in our DFT code, with a search for lower electronic states, 2 runs (56 to 74 atoms): 134 to 398 s each on 16 vCPUs (AMD EPYC, Intel Xeon).", "optB88-vdW single point on a slab in our DFT code, with a search for lower electronic states, 2 runs (56 to 74 atoms): 45 to 105 s each on 16 vCPUs (AMD EPYC, Intel Xeon).", "RPBE single point on a slab in our DFT code, with a search for lower electronic states, 2 runs (56 to 74 atoms): 65 to 104 s each on 16 vCPUs (Intel Xeon).", "searches for saddles and their ends with a learned potential, and not DFT (74 atoms): 25 s on one shared H100.", "rev-vdW-DF2 force constants of an adsorbate by finite differences in our DFT code, 3 runs (74 atoms): 392 to 910 s each on 16 vCPUs (AMD EPYC, Intel Xeon)."]}